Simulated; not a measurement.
{"formula": "CsRb3Cu2P2", "space_group": "Pm", "property": "refractive index and optical absorption", "method": {"name": "r²SCAN+rVV10 by independent particles, moved to HSE06's gap, without excitons, local fields, phonons or spin–orbit coupling", "program": "dft", "known_error": "In our tests on 54 crystals with direct gaps over 1.2 eV, it missed the refractive index measured below the gap by 3% on average, while Abbe numbers were about a quarter too high, and absorption near the edge was often only half the measured."}, "notes": ["The onsets share the error of HSE06's gap. In our tests on 80 compounds of Cu or Ag, HSE06 missed the measured gap by 0.35 eV on average, and was usually too narrow.", "The remaining notes are on the crystal's structure and ground state.", "The gap in r²SCAN+rVV10 is typically 20 to 30% too narrow, by our tests."], "caution": "Some of these results are doubtful; see the notes after them.", "structure": {"cell": {"a": 6.184, "b": 5.979, "c": 6.722, "beta": 109.26}, "sites": [["Cs", "1a", 0, 0, 0], ["Rb", "1a", 0.3483, 0, 0.6754], ["Rb", "1b", 0.0833, 0.5, 0.3527], ["Rb", "1b", 0.7417, 0.5, 0.6782], ["Cu", "2c", 0.5469, 0.2513, 0.1801], ["P", "1a", 0.7464, 0, 0.4125], ["P", "1b", 0.3427, 0.5, 0.9486]], "relaxed_in": "r²SCAN+rVV10", "starting_structure": "a calculated one from the Open Quantum Materials Database"}, "values": {"refractive_index_at_long_wavelengths": 2.44, "electronic_permittivity": 5.95, "refractive_index_at_589_nm": 2.85, "refractive_index_at_589_nm_by_polarisation": {"at 33° from a": 2.47, "at 52° from c": 2.91, "along b": 3.15}, "birefringence_at_long_wavelengths": 0.305, "birefringence_at_589_nm": 0.678, "abbe_number": null, "onset_of_direct_absorption_at_1_per_μm_eV": 1.95, "onset_above_band_gap_eV": 0.25, "onset_of_direct_absorption_at_10_per_μm_eV": 2.53, "direct_absorption_at_589_nm_per_μm": 1.5, "efficiency_of_an_ideal_solar_cell_0.5_μm_thick_by_direct_absorption_percent": 21.1}, "ground_state": {"method": "r²SCAN+rVV10", "program": "dft", "energy_above_hull_meV_per_atom": 5, "magnetic_order": "none"}, "notes_on_the_results": {"notes": ["Every transition is moved up by 0.54 eV, which makes the least direct gap 1.70 eV, as in HSE06. That is also its band gap.", "The transition across r²SCAN+rVV10's least direct gap, at Γ, is weak: its Kane energy 2|p|²/m is 0.24 eV, as a mean over polarisations. The first transition at that point whose mean Kane energy is 1 eV or more lies 0.61 eV higher.", "Some polarisation reaches 1 per μm at 1.75 eV, and at 2.29 eV all of them do, a spread of 0.53 eV. The first polarisation lies at 31° from a and the last along b, 90° apart.", "Up to 9 eV, the mean ε₂, smoothed by 0.1 eV, has a peak of 8.1 at 3.9 eV.", "Light of 589 nm lies above the direct gap, so the index there is the real part of a complex one, which we haven't tested and which can change fast with the wavelength. The mean index rises by 0.6597 from 656 to 486 nm, for an Abbe number of 2.8, which doesn't count, since the crystal absorbs at or near those wavelengths.", "Sunlight (AM1.5G) offers 22.4 mA/cm² above the band gap of 1.70 eV, of which a film 500 nm thick on a mirror, with no reflection at its front, absorbs 16.5. With only the radiative loss of a perfect absorber with that gap, a film's efficiency would be 21.1%."]}, "run_times": {"this_property": ["HSE06 single point with band energies (8 atoms, 80 k-points, bands at 3 k-points): 36 s on 16 vCPUs (Intel Xeon).", "r²SCAN+rVV10 single point with independent-particle optics (8 atoms, 72 k-points, 36-point k-mesh for the optics, 84 bands, k·p interpolation between the k-points): 43 s on 4 vCPUs (Intel Xeon).", "r²SCAN+rVV10 single point with independent-particle optics (8 atoms, 72 k-points, 1 k-point for the optics, 14 empty bands): 47 s on 4 vCPUs (Intel Xeon).", "Together these used 16 vCPU-minutes."]}}